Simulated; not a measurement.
{"formula": "BiMoO4", "space_group": "Pnc2", "property": "electric field gradients and quadrupole couplings", "method": {"name": "r²SCAN+U (U = 2.7 eV on Mo)", "program": "dft", "known_error": "In our tests on 74 crystals, none a known magnet or with a U, 83 quadrupole couplings lay typically 10% from the measured ones, but small ones can be far off, and in four salts with nearly degenerate d orbitals Fe's Mössbauer splittings were mostly 1.6 to 3 times too large."}, "notes": ["The gradients are for atoms at rest. Vzz is the tensor's principal value of largest size. A coupling is the size of eQVzz/h, for the isotope's tabulated quadrupole moment Q (Stone, IAEA, INDC(NDS)-0833, 2021, and for Bi arXiv:2503.19488). A site's number counts its element's sites in the structure's order. The gradients are calculated with harder PAW data than usual, which can change the gradients at elements other than Bi by about a tenth.", "Spin–orbit coupling is left out, which can move the gradients at and beside Bi. In our tests it moved some heavy elements' by next to nothing, and Bi's in Bi₂Se₃ by over half.", "The remaining notes are on the crystal's structure and ground state.", "The gap in r²SCAN+U may be too narrow, but a U on Mo or W can also open a gap in a crystal that is really a metal.", "r²SCAN+U can choose the wrong magnetic order, or give one to a crystal that really has none.", "A U can give moments to a compound with one d electron that really has none, as it does the metal SrVO₃, and VO₂, whose ions really pair."], "caution": "Some of these results are doubtful; see the notes after them.", "structure": {"cell": {"a": 5.202, "b": 5.437, "c": 5.565}, "sites": [["Bi", "2a", 0, 0, 0], ["Mo", "2b", 0.5, 0, 0.442], ["O", "4c", 0.2126, 0.1602, 0.3287], ["O", "4c", 0.3231, 0.7165, 0.1565]], "relaxed_in": "r²SCAN+U (U = 2.7 eV on Mo)", "starting_structure": "a calculated one from the Alexandria database"}, "values": {"sites": {"Bi": {"Vzz_1e21_V_per_m2": 4.12, "asymmetry": 0.58, "Vzz_axis": "at 53° to its shortest bond (to O)", "isotope": "209Bi", "quadrupole_coupling_size_MHz": 42.0, "highest_NQR_line_MHz": 6.81}, "Mo": {"Vzz_1e21_V_per_m2": -4.35, "asymmetry": 0.82, "isotope": "95Mo", "quadrupole_coupling_size_MHz": 2.31, "highest_NQR_line_MHz": 0.63}, "O1": {"Vzz_1e21_V_per_m2": -4.96, "asymmetry": 0.35, "isotope": "17O", "quadrupole_coupling_size_MHz": 3.07, "highest_NQR_line_MHz": 0.9}, "O2": {"Vzz_1e21_V_per_m2": 3.87, "asymmetry": 0.92, "isotope": "17O", "quadrupole_coupling_size_MHz": 2.4, "highest_NQR_line_MHz": 0.642}}}, "ground_state": {"method": "r²SCAN+U", "program": "dft", "energy_above_hull_meV_per_atom": 75, "magnetic_order": "antiferromagnetic"}, "notes_on_the_results": {"notes": ["By Löwdin's projections, Bi's p orbital along the axis of Vzz holds 0.50 electrons, and the two across it 0.52 each on average. These counts move charge from anions to cations, so they compare only between sites with like neighbours, and to about 0.03 electron. In our tests an imbalance of under 0.2 electron followed the gradient poorly.", "The gradients are those of the magnetic state, whose order, uneven filling of the orbitals or slight distortion can give a site a gradient or an asymmetry that the structure's symmetry forbids. Where it makes a site's atoms differ, the largest is given. Vzz runs from +3.67 to +3.87 at O2. An NQR line leaves out the hyperfine field of that order, which would split it.", "Where the asymmetry is near 1, Vzz's sign and axis say little.", "The remaining notes are on the crystal's structure and ground state.", "In its magnetic order, a distortion strains the crystal by up to 0.2% and shifts atoms by up to 0.01 Å, which is averaged out in the structure that is given.", "The electrons with a U may settle in several states, and this is the lowest that a search found in this cell."]}, "run_times": {"this_property": ["r²SCAN+U single point with electric field gradients (24 atoms, 128 k-points, spin-polarised, 800 eV cutoff): 2.2 min on 16 vCPUs (AMD EPYC).", "r²SCAN+U single point (24 atoms, 128 k-points, spin-polarised): 47 s on 16 vCPUs (AMD EPYC).", "Together these used 47 vCPU-minutes."]}}